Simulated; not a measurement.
{"formula": "TlAgZrF6", "space_group": "P312", "property": "relaxed structure and formation energy", "method": {"name": "r²SCAN", "program": "our DFT code", "known_error": "On oxides and halides in our tests, it missed measured formation enthalpies by 0.07 eV per atom and volumes by 1% on average. Its competing phases and elements may have used any of our builds. Put on one zero, their energies agreed within 0.13 meV per atom in nine of ten, but about one magnetic run in fifty ended in another state."}, "notes": ["The values with spin–orbit coupling rest on a further run, with no atom moved. All the others leave it out. In our tests on six compounds, our DFT code and VASP differed by 0.01 eV per atom on average in the coupling's effect on the formation energy.", "The hull is built from a list of measured and predicted phases of these elements, in the same method. Most of those were relaxed by a learned potential and then loosely by DFT, which in a few left the potential's cell as it was.", "In our tests the cohesive energies of 22 transition metals missed by 0.4 eV per atom on average, and a compound carries its elements' errors in proportion.", "Without spin–orbit coupling, which lowers free atoms of Tl, Pb, Bi and Po, the cohesive energy is too high.", "Our list of phases has no other structure of this formula, so none was compared.", "r²SCAN puts Cu's and Ag's filled d levels too high, so such a compound's gap is typically 1 to 2 eV too narrow, and can close.", "With spin–orbit coupling a gap in r²SCAN is usually too narrow, so it needn't be nearer the real one than the gap without."], "values": {"formation_energy_eV_per_atom": -2.919, "energy_above_hull_meV_per_atom": 59, "cohesive_energy_eV_per_atom": 4.69, "band_gap_eV": 3.96, "gap_is_direct": false, "least_direct_gap_eV": 3.98, "density_g_per_cm3": 4.88, "volume_Å3_per_atom": 19.58, "magnetic_order": "none", "formation_energy_with_spin_orbit_eV_per_atom": -2.895, "band_gap_with_spin_orbit_eV": 3.77, "least_direct_gap_with_spin_orbit_eV": 3.78, "dimensions_of_bonding": 3, "is_polar": false, "nearest_neighbours_Å": {"Zr–F": 2.02, "Ag–F": 2.47, "Tl–F": 2.8}, "neighbours": {"Tl": "6 F at 2.80 Å [TlF₆ octahedron, angles 81 to 97°]", "Ag": "6 F at 2.47 Å", "Zr": "6 F at 2.02 Å [ZrF₆ octahedron, angles 85 to 92°]", "F": "1 Zr at 2.02 Å, 1 Ag at 2.47 Å (Zr–F–Ag 104°) and 1 Tl at 2.80 Å"}, "shortest_distances_of_other_pairs_Å": {"Ag–Zr": 3.54}, "lowest_mixture_of_other_formulas": [{"formula": "Ag2ZrF6", "space_group": "C2/c", "share_of_atoms": 0.5, "formation_energy_eV_per_atom": -2.796, "structure_is_by_analogy": true}, {"formula": "Tl2ZrF6", "space_group": "C2/c", "share_of_atoms": 0.5, "formation_energy_eV_per_atom": -3.16, "structure_is_by_analogy": true}], "energy_above_that_mixture_meV_per_atom": 59}, "structure": {"cell": {"a": 6.137, "c": 5.402}, "sites": [["Tl", "1a", 0, 0, 0], ["Ag", "1d", "1/3", "2/3", 0.5], ["Zr", "1f", "2/3", "1/3", 0.5], ["F", "6l", 0.4016, 0.0535, 0.7095]], "relaxed_in": "r²SCAN", "before_relaxation": {"source": "a calculated one from the Alexandria database", "space_group": "C2", "cell": {"a": 6.201, "b": 10.915, "c": 5.486, "beta": 90.79}, "sites": [["Tl", "2a", 0, 0, 0], ["Ag", "2b", 0, 0.3344, 0.5], ["Zr", "2b", 0, 0.6673, 0.5], ["F", "4c", 0.1297, 0.5305, 0.294], ["F", "4c", 0.1521, 0.8005, 0.2993], ["F", "4c", 0.2305, 0.1744, 0.2807]]}}, "notes_on_the_results": {"notes": ["DFT reaches this structure both by itself and after a learned potential has taken the relaxation's first steps. No distortion of lower symmetry was looked for, except any that an order of spins or orbitals brings, so the crystal may be unstable against one.", "The crystal's relaxation began in space group C2 with 9 atoms in the primitive cell, and ended within 0.03 Å of the higher symmetry of space group P312.", "Through its 6 F, Tl shares corners with 6 Ag and 6 Zr. Through its 6 F, Ag shares edges with 3 Zr, and corners with 6 Tl. Through its 6 F, Zr shares edges with 3 Ag, and corners with 6 Tl.", "The formation energy is relative to hcp Tl, fcc Ag, ω-Zr (lower in r²SCAN than its usual form) and F₂ molecules.", "No moments survive from a start with parallel spins.", "The band gap is indirect, from a point near k = (0.65, −0.32, 0.26) to A. The least direct gap lies at A. Here k is in the reciprocal axes of the conventional cell."]}, "run_times": {"relaxation_and_ground_state": ["The learned potential PET-MAD, first guess at the structure, which DFT may not use (9 atoms): 11 s on 4 vCPUs (AMD EPYC).", "Our DFT code, r²SCAN single point, 3 runs (9 atoms): from 5 s (32 k-points) to 13 s (60 k-points, spin-polarised) on 4 vCPUs (AMD EPYC), summing to 27 s.", "Our DFT code, r²SCAN relaxation, 3 runs (9 atoms): from 8 s (32 k-points, 6 steps) to 24 s (60 k-points, 8 steps) on 4 vCPUs, summing to 40 s.", "Our DFT code, r²SCAN relaxation (9 atoms, 216 k-points, 2 steps): 5 s on 16 vCPUs (AMD EPYC).", "Our DFT code, r²SCAN single point with band energies, 2 runs (9 atoms, 60 k-points): 6 s (bands at 20 k-points) and 11 s (bands at 105 k-points) on 4 vCPUs (AMD EPYC).", "Our DFT code, r²SCAN+SOC single point with band energies, 2 runs (9 atoms, 32 k-points): 6 s (with a search for the band edges over many further k-points) and 9 s (bands at 12 k-points) on 16 vCPUs.", "Together these used 12 vCPU-minutes."]}}